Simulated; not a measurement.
{"formula": "KLa2TaO6", "space_group": "C2/m", "property": "relaxed structure and formation energy", "method": {"name": "r²SCAN", "program": "dft", "known_error": "On oxides and halides in our tests, it missed measured formation enthalpies by 0.07 eV per atom and volumes by 1% on average. Its competing phases and elements may have used any of our builds. Put on one zero, their energies agreed within 0.13 meV per atom in nine of ten, but about one magnetic run in fifty ended in another state."}, "notes": ["A learned potential took the relaxation's first steps, and DFT finished it. No distortion of lower symmetry was looked for, except any that an order of spins or orbitals brings, so the crystal may be unstable against one.", "The values with spin–orbit coupling rest on a further run, with no atom moved. All the others leave it out.", "The hull is built from a list of measured and predicted phases of these elements, in the same method. Most of those were relaxed by a learned potential and then loosely by DFT, which in a few left the potential's cell as it was.", "In our tests the cohesive energies of 22 transition metals missed by 0.4 eV per atom on average, and a compound carries its elements' errors in proportion.", "A label such as La1 counts that element's sites, in the structure's order.", "The formation energy is relative to bcc K, double hcp La, bcc Ta and O₂ molecules.", "Our list of phases has no other structure of this formula, so none was compared.", "In a wide-gap oxide of Ti, V, Nb, Ta, Mo or W, the gap in r²SCAN is typically 0 to 15% below the measured edge of absorption, by our tests."], "values": {"formation_energy_eV_per_atom": -3.352, "energy_above_hull_meV_per_atom": 0, "cohesive_energy_eV_per_atom": 6.72, "band_gap_eV": 4.28, "gap_is_direct": true, "least_direct_gap_eV": 4.28, "density_g_per_cm3": 6.24, "volume_Å3_per_atom": 15.81, "magnetic_order": "none", "formation_energy_with_spin_orbit_eV_per_atom": -3.352, "band_gap_with_spin_orbit_eV": 4.28, "least_direct_gap_with_spin_orbit_eV": 4.28, "dimensions_of_bonding": 3, "is_polar": false, "nearest_neighbours_Å": {"Ta–O": 1.84, "La–O": 2.37, "K–O": 2.62}, "neighbours": {"K": "7 O at 2.62 to 3.00 Å [2 more O at 3.52 Å]", "La1": "8 O at 2.42 to 2.63 Å [LaO₈ cube]", "La2": "7 O at 2.37 to 2.58 Å", "Ta": "5 O (1 at 1.84, 2 at 1.94 and 2 at 1.99 Å) [TaO₅ square pyramid]", "O1": "4 La (2 at 2.37 and 2 at 2.42 Å)", "O2": "1 Ta at 1.84 Å, 1 La at 2.58 Å and 3 K (1 at 2.62 and 2 at 3.00 Å)", "O3": "1 Ta at 1.94 Å, 2 La at 2.50 Å and 2 K at 2.77 and 2.84 Å", "O4": "1 Ta at 1.99 Å and 3 La (1 at 2.55, 1 at 2.58 and 1 at 2.63 Å)"}, "shortest_distances_of_other_pairs_Å": {"K–K": 3.04, "K–Ta": 3.46, "La–Ta": 3.48, "K–La": 3.74, "La–La": 3.76}, "lowest_mixture_of_other_formulas": [{"formula": "La3TaO7", "space_group": "Cmcm", "share_of_atoms": 0.733, "formation_energy_eV_per_atom": -3.646, "structure_is_from": "the Materials Project"}, {"formula": "K3TaO4", "space_group": "P-1", "share_of_atoms": 0.267, "formation_energy_eV_per_atom": -2.459, "structure_is_by_analogy": true}], "energy_above_that_mixture_meV_per_atom": -22}, "structure": {"cell": {"a": 12.774, "b": 5.794, "c": 8.891, "beta": 106.1}, "sites": [["K", "4i", 0.1148, 0, 0.4812], ["La", "4i", 0.1292, 0, 0.9274], ["La", "4i", 0.4105, 0, 0.7925], ["Ta", "4i", 0.3407, 0, 0.2967], ["O", "4g", 0, 0.2522, 0], ["O", "4i", 0.3223, 0, 0.4945], ["O", "8j", 0.0491, 0.2704, 0.7057], ["O", "8j", 0.2375, 0.2302, 0.1697]], "relaxed_in": "r²SCAN", "before_relaxation": {"source": "a guess, made by putting other elements into another crystal's structure, and relaxing or resizing it with learned potentials", "space_group": "C2/m", "cell": {"a": 12.754, "b": 5.782, "c": 8.901, "beta": 106.08}, "sites": [["K", "4i", 0.1138, 0, 0.4786], ["La", "4i", 0.1294, 0, 0.9276], ["La", "4i", 0.4098, 0, 0.792], ["Ta", "4i", 0.3402, 0, 0.2962], ["O", "4g", 0, 0.2526, 0], ["O", "4i", 0.3216, 0, 0.4936], ["O", "8j", 0.0497, 0.27, 0.7064], ["O", "8j", 0.2368, 0.2304, 0.1699]]}}, "notes_on_the_results": {"notes": ["Through its 8 O, La1 shares edges with 8 La and 3 Ta. Through its 7 O, La2 shares edges with 6 La and 1 Ta, and corners with 3 Ta. Through its 5 O, Ta shares edges with 4 La, and corners with 3 La. That count leaves out K.", "The relaxed crystal is itself among the listed phases, one built by analogy with a form of KLa₂NbO₆.", "No moments survive from a start with parallel spins.", "The band gap is direct, at a point near k = (0.84, 0, 0.18). The valence bands are as high at the zone-boundary point k = (0.5, 0.5, −0.5), to within 0.01 eV. The conduction bands are as low at the zone-boundary point k = (1, 0, 0), to within 0.01 eV. Here k is in the reciprocal axes of the conventional cell."]}, "run_times": {"relaxation_and_ground_state": ["The learned potential PET-MAD, first guess at the structure, which DFT may not use (20 atoms): 11 s on 4 vCPUs (Intel Xeon).", "r²SCAN single point, 2 runs (20 atoms, 30 k-points): 17 s (spin-polarised) and 17 s on 4 vCPUs.", "r²SCAN single point (20 atoms, 162 k-points): 16 s on 16 vCPUs (Intel Xeon).", "r²SCAN relaxation (20 atoms, 30 k-points, 6 steps): 7 s on 16 vCPUs (AMD EPYC).", "r²SCAN single point with band energies (20 atoms, 30 k-points, bands at 79 k-points): 11 s on 16 vCPUs (Intel Xeon).", "r²SCAN single point with band energies (20 atoms, 30 k-points, bands at 25 k-points): 30 s on 4 vCPUs (Intel Xeon).", "r²SCAN+SOC single point with band energies (20 atoms, 30 k-points, bands at 13 k-points): 19 s on 16 vCPUs (AMD EPYC).", "Together these used 19 vCPU-minutes."]}}